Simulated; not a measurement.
{"formula": "Zn", "space_group": "P6_3/mmc", "property": "the elastic constants, and the bulk, shear and Young's moduli", "method": {"name": "small strains, starting from the crystal as relaxed in optB86b-vdW", "program": "VASP 6.6.1", "run_in": "optB86b-vdW", "as_run": ["VASP strained the relaxed crystal, in optB86b-vdW."], "by_quantity": ["bulk modulus: optB86b-vdW, Hill's mean"], "in_general": "The cell is strained slightly along each independent direction, its atoms are relaxed, and the elastic constants are read from the stresses, in the ground state's own method and magnetic order. The moduli are Hill's means for a dense polycrystal at 0 K. They say how a perfect crystal gives at first, and nothing of when it yields or breaks. Our DFT code, VASP or ABINIT gives the forces and stresses, and our own scripts fit the constants to them. Outside our DFT code they also relax the atoms, and they correct VASP's stress for its cutoff."}, "notes": ["VASP strained the relaxed crystal, in optB86b-vdW."], "caution": "Some of these results are doubtful; see the notes after them.", "structure": {"cell": {"a": 2.609, "c": 5.026}, "sites": [["Zn", "2c", "1/3", "2/3", 0.25]], "relaxed_in": "optB86b-vdW", "starting_structure": "a measured one from the Crystallography Open Database"}, "values": {"bulk_modulus_in_GPa": 71, "shear_modulus_in_GPa": 40, "Young's_modulus_in_GPa": 102}, "notes_on_the_results": {"notes": ["Elastic constants in GPa (atoms relaxed under strains of about 2%, x along a and y in the plane of a and b): C₁₁ = 189, C₁₂ = 52.7, C₁₃ = 49.1, C₃₃ = 61.0, C₄₄ = 32.0.", "A polycrystal, by Hill's mean: bulk modulus 70.8 GPa, shear modulus 40.5 GPa, Young's modulus 102 GPa, Poisson's ratio 0.26. The crystal is so anisotropic that the mean is only a rough guide, since Reuss's and Voigt's bounds put the bulk modulus between 59.3 and 82.3 GPa."]}, "run_times": {"this_calculation": ["The learned potential PET-OMat, finite-difference Hessian to precondition DFT's relaxation, 4 runs (2 atoms): 1 to 10 s each on 4 vCPUs (AMD EPYC), summing to 21 s.", "VASP, optB86b-vdW relaxation in a fixed cell for the elastic constants, 4 runs (2 atoms, 15,376 k-points): from 39 s (1 step) to 4.9 min (2 steps) on 16 vCPUs (Intel Xeon), summing to 11 min.", "Together these used 2.9 vCPU-hours."]}}